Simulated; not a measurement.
{"film": "amorphous In–Ga–Zn oxide (In:Ga:Zn = 3:2:1)", "defect": "one H in an oxygen vacancy", "series": "Single H atoms in oxygen vacancies in amorphous In–Ga–Zn oxide (In:Ga:Zn = 3:2:1), from site to site", "method": "Plane-wave PAW DFT in our DFT code, at the one k-point (¼, ¼, ¼) and at the film's own fixed lattice. r²SCAN found the structures, with the middle of a smooth cutoff at 330 eV in the searches and then at 540 eV. HSE06, DD-PBE0 and HISS are single points at those structures, at 510 eV. DD-PBE0 has 1/ε∞ = 0.267 of exact exchange, by the film's calculated ε∞, and HISS is a double range-separated hybrid. An even number of electrons was relaxed without spin, and then tested for a lower magnetic state in r²SCAN, but in the hybrids only at saddles with a narrow gap. \"HSE06, relaxed\" is no single point, but has each structure converged again in HSE06. At each charge DFT relaxed starting structures about the site, and for a full shell that stayed there a learned potential proposed more. The lowest form at the site was taken, which needn't be the lowest in the cell. Where hops were searched, it then settled, step by step, into any lower minimum that it reaches with its electrons kept, either over less than 0.2 eV or, if that minimum is no hop away, by a way no higher than its lowest hop. Values are for the settled form unless they say otherwise. Only forms with the H on metal were searched, and a hydroxyl beside trapped electrons may lie lower. Further electrons count as the defect's if a metal within 4.2 Å of the H has a good share of them, so their trap may be a new bond beside it. Some starts at −1 moved metals or an O by 1 to 3 Å to make room for one, and how fast such a form arises is unknown. The learned potential followed up only the first round of those starts, and only where that gave a new or lower form. A formation energy has the Fermi level at the conduction edge, counts O from ½O₂ and H from ½H₂ at rest, and has Kumagai and Oba's correction for a charge's images. A level (q/q′) is the Fermi level at which those charges tie. Levels are counted from the same method's conduction edge in the perfect cell, with its atoms at rest, so a negative one is in the gap and a positive one in the band. That edge is at Γ, from a 2×2×2 mesh. Electrons that spread over more than a quarter of the atoms are the band's, and give no value. Atoms' shares and charges, lengths and harmonic wavenumbers are r²SCAN's. A free energy adds the ideal gas and three modes for each atom that comes or goes, and no other change in the film's vibrations or edges. To see whether the glass itself had relaxed, each full shell's form was undone, with any missing O put back in the best of up to 25 holes. A form one hop away wasn't, and may include such a gain. It's the end of one of the lowest few hops, and others may end lower. In, Ga and Zn count as bonded to O within 2.65, 2.35 and 2.5 Å, and to H within 2.45, 2.2 and 2.25. A bond to O is broken or made if it passes that by 0.15 Å on both sides. Coordinates are in Å from the O, the vacant site, the H or the middle of two H.", "film's_making": "The film is modelled by 8 cubic, periodic and stoichiometric cells of 174 atoms, with no surface and no hydrogen of their own. A learned potential cooled each from a melt, at 10 K/ps from 1,900 to 700 K, at no pressure. r²SCAN relaxed the cells to zero pressure, though a cube keeps a shear stress of about 1 GPa, and aged them: it put a vacancy (neutral, and +2) or a proton at each O, or a hydride beside each metal atom, relaxed, undid that and relaxed again, and kept any form that was over 0.04 eV lower with no O–O or metal–metal bond. A wider search can still find lower ones. A sputtered or ALD film isn't made so, and its structure may differ.", "known_errors": "At 34 sites r²SCAN's search was repeated with twice the effort and another seed. Of their 60 forms, 49 kept their energy within 0.05 eV. Seven came out lower, by up to 0.4 eV (about 30% of r²SCAN's gap), and four higher, by up to 0.75. Forms in five compositions were relaxed again in cells eight times as large, in r²SCAN at the lower cutoff and with no new search. Some bare vacancies then gave their electrons to the band, and fell by 0.4 to 1.5 eV (30% of r²SCAN's gap or more), so the small cell can hold forms that a film wouldn't. They were all three neutral ones whose filled level lay within 0.3 eV of the conduction edge, three of 13 from there to 0.7, and seven of nine at +1 within 0.6, but none of 13 deeper forms. With electrons kept at the defect, 39 levels moved by 0.05 eV (root mean square; 4% of that gap), and 81 formation energies by 0.06, but 20 others, in which more than five atoms move over 0.5 Å, by 0.18 (15%). At the same structures, 16 r²SCAN levels differed in VASP by 0.04 eV, and 40 formation energies by 0.07 (root mean squares; 3 and 5% of the gap). From each method's conduction edge, 29 levels lay on average 0.57 eV higher in r²SCAN than in the RPA with G₀W₀'s edge, and 0.40 higher in HSE06 (19 and 14% of G₀W₀'s gap). DD-PBE0's and HISS's differed from the RPA's by 2 and 5% of it (root mean squares), though their gaps are 17% wider. Those tests were made before starts that rearrange the film were added at −1. With about twice the starts, that form's energy then stayed within 0.05 eV at 11 of 16 sites, fell at two, by up to 0.7 eV (about half of r²SCAN's gap), and rose at three, by up to 0.5. In cells eight times as large, 20 forms with two electrons trapped beside one H were relaxed again too. Five of the nine whose filled level lay over r²SCAN's conduction edge or within 0.3 eV of it gave them to the band, but none of 11 deeper ones. With their electrons kept, their levels moved by 0.05 eV (root mean square; 3% of r²SCAN's gap). ", "lab_check": "We found no measured thermodynamic level or formation energy of this defect in an amorphous film, so those and their trends with composition are unchecked. In crystalline ZnO, r²SCAN makes H on an O site a shallow donor, as is observed. Five of hydrogen's harmonic wavenumbers in crystalline ZnO and In₂O₃ were 5.3% from measured ones in r²SCAN (root mean square, with the stretches' anharmonicity taken out), which just misses our bar of 5%. This defect's two were 8% low and 5% high. HSE06's gap of amorphous InGaZnO₄ is 21% under measured ones, and DD-PBE0's and HISS's are 8 to 9% over.", "cell": {"atoms": "In36 Ga24 Zn12 O102", "side_Å": 13.08, "film's_density_g/cm³": 6.15}, "site": "cell 8, site 126 (InGaZn), an O that was chosen at random, apart from its cell's others, but its defect then led to a lower form of the cell, in which it needn't be a typical one", "that_O_in_the_perfect_film": {"its_metals_(and_how_many_O_each_has)": "Ga at 1.86 Å (5 O), Zn at 1.91 Å (4 O), In at 2.05 Å (6 O)", "Bader_charge_e": -1.28, "electron's_potential_energy_over_the_mean_at_O_eV": 0.22, "atoms_within_3.5_Å_xyz": "O 0.00 0.00 0.00; Ga -1.28 0.29 1.33; Zn 0.20 1.76 -0.72; In 1.24 -1.61 0.29; O -1.65 2.02 0.42; O -0.64 -1.54 2.13; O 2.19 -0.47 1.93; O 0.94 2.31 1.77; Ga 2.43 1.33 1.35; O 2.46 1.84 -0.41; O -2.98 -0.33 0.92; O 2.81 -1.12 -1.10; O -1.04 0.90 3.11; O 0.12 2.45 -2.48"}, "cell's_gap_eV": {"r²SCAN": 1.38, "HSE06": 2.46, "DD-PBE0": 3.32, "HISS": 3.37, "HSE06, relaxed": 2.53}, "calculated_static_permittivity_in_the_correction": 14.0, "charges": [{"charge": "+1", "starting_structures": "27", "hydrogen_is": "H on metal", "hydrogen": [{"nearest_O_Å": 2.522, "its_metals": "Ga at 1.67 Å (4 O), In at 2.05 Å (5 O)", "Bader_charge_e": -0.45}], "from_the_chosen_site_Å": 0.06, "film's_change": {"furthest_move": "Zn by 1.67 Å", "move_over_0.5_Å": "1 Zn and 8 O", "bonds_broken": "2 In–O and 1 Zn–O", "bonds_made": "3 In–O and 2 Zn–O"}, "atoms_within_3.5_Å_xyz": "H 0.00 0.00 0.00; Ga -1.10 0.38 1.19; In 1.19 -1.64 0.32; O -0.47 -1.58 1.91; O -1.59 2.07 0.30; O 2.13 -0.41 1.79; O -2.78 -0.32 0.86; O 2.63 -0.97 -1.13; O 1.02 2.30 1.78; Zn -0.92 2.67 -1.47; Ga 2.57 1.37 1.44; O -0.95 0.88 3.01; O 0.74 2.18 -2.40; O -0.81 -0.01 -3.32", "H's_wavenumbers_cm⁻¹": [1451, 1064, 611], "formation_energy_eV": {"r²SCAN": 2.92, "HSE06": 2.94, "DD-PBE0": 3.33, "HISS": 3.59, "HSE06, relaxed": 2.98}, "of_which_the_images'_correction_in_r²SCAN_eV": 0.09, "to_add_for_a_free_energy_eV": {"note": "Those two gases can't be in equilibrium together. In H₂, water sets a far lower potential for O, which wasn't calculated."}}, {"charge": "0", "starting_structures": "9, of which 7 gave electrons to the conduction band", "hydrogen_is": "H on metal", "hydrogen": [{"nearest_O_Å": 2.537, "its_metals": "Zn at 1.74 Å (3 O), Ga at 1.76 Å (4 O)", "Bader_charge_e": -0.49}], "trapped_electrons": {"of_the_highest_filled_level": "In with 4 O has 26% (and gains 0.45 e), In with 5 O has 10% (and gains 0.14 e)", "closest_of_those_metals": "In–In at 3.51 Å, against 5.01 in the perfect film"}, "from_the_chosen_site_Å": 0.63, "film's_change": {"furthest_move": "In by 1.51 Å", "move_over_0.5_Å": "2 In, 5 O and 2 Ga", "bonds_broken": "4 In–O, 1 Ga–O and 1 Zn–O", "bonds_made": "6 In–O, 3 Ga–O and 2 Zn–O"}, "trapped_electrons'_Kohn–Sham_level_eV": {"r²SCAN": -0.04, "HSE06": -0.51, "DD-PBE0": -1.28, "HISS": -1.04, "HSE06, relaxed": -0.55}, "formation_energy_eV": {"r²SCAN": 4.91, "HSE06": 4.86, "DD-PBE0": 4.9, "HISS": 5.33, "HSE06, relaxed": 4.85}}, {"charge": "−1", "starting_structures": "58, of which 45 gave electrons to the conduction band and 3 trapped their charge elsewhere in the film", "hydrogen_is": "H on metal", "hydrogen": [{"nearest_O_Å": 2.6, "its_metals": "Ga at 1.52 Å (3 O)", "Bader_charge_e": -0.33}], "trapped_electrons": {"of_the_highest_filled_level": "In with 4 O has 25% (and gains 0.78 e), Ga with 4 O has 14% (and gains 0.40 e)", "closest_of_those_metals": "In–Ga at 2.85 Å, against 3.31 in the perfect film"}, "from_the_chosen_site_Å": 1.75, "film's_change": {"furthest_move": "Zn by 3.09 Å", "move_over_0.5_Å": "2 Zn, 1 Ga and 4 O", "bonds_broken": "2 In–O, 1 Ga–O and 5 Zn–O", "bonds_made": "2 In–O and 6 Zn–O"}, "atoms_within_3.5_Å_xyz": "H 0.00 0.00 0.00; Ga -0.35 -0.21 -1.46; O -2.15 0.46 1.39; O 2.52 0.44 0.71; O 1.24 -0.69 -2.46; O -0.48 1.39 -2.44; O 0.54 0.87 2.75; O -1.56 -1.41 -2.10; Ga -1.65 -1.21 2.18; In 0.49 -2.80 1.16; In 2.87 -0.51 -1.10; Ga 2.04 -0.10 2.37; Zn 0.48 2.79 -1.53; O 1.09 3.04 0.23; O 2.29 -2.46 -0.18", "H's_wavenumbers_cm⁻¹": [2123, 584, 555], "trapped_electrons'_Kohn–Sham_level_eV": {"r²SCAN": -0.38, "HSE06": -0.96, "DD-PBE0": -1.75, "HISS": -1.5, "HSE06, relaxed": -1.02}, "formation_energy_eV": {"r²SCAN": 5.04, "HSE06": 4.7, "DD-PBE0": 4.36, "HISS": 4.68, "HSE06, relaxed": 4.66}, "of_which_the_images'_correction_in_r²SCAN_eV": 0.07, "to_add_for_a_free_energy_eV": {"note": "Those two gases can't be in equilibrium together. In H₂, water sets a far lower potential for O, which wasn't calculated."}}], "level_(+1/−1)_from_the_conduction_edge_eV": {"r²SCAN": 1.06, "HSE06": 0.88, "DD-PBE0": 0.51, "HISS": 0.54, "HSE06, relaxed": 0.84}, "stable_charge_at_the_conduction_edge,_before_any_hop": {"r²SCAN": "+1", "HSE06": "+1", "DD-PBE0": "+1", "HISS": "+1", "HSE06, relaxed": "+1"}, "those_methods_agree_on_it": true, "notes": ["Adding this defect and undoing it lowered the cell by 0.34 eV in r²SCAN, so the search began again from the lower cell, in which the chosen O may have moved, and all values are counted from that.", "At charge +1, the film doesn't go back once the defect is undone, but in r²SCAN stays 0.27 eV over where it began.", "At charge 0, in r²SCAN, HSE06 and relaxed HSE06, the highest filled level lies over the conduction edge or within 0.6 eV of it, so in a larger cell the band may take its electrons.", "At charge −1, the film doesn't go back once the defect is undone, but in r²SCAN stays 0.34 eV over where it began."], "note_on_the_runs": "A run of rough relaxations has up to four, with the time of all and the steps of the longest.", "run_times": ["rough r²SCAN relaxations of a search, in our DFT code, 121 runs (174 atoms): 63 to 3,836 s each on 4 vCPUs (AMD EPYC, AMD EPYC 9755, Intel Xeon).", "relaxations with a learned potential, and not DFT, 6 runs (174 atoms): 5 to 10 s each on one shared H100.", "r²SCAN relaxation and single point, in our DFT code, 7 runs (174 atoms): 179 to 1,314 s each on 8 vCPUs (AMD EPYC, Intel Xeon).", "rough r²SCAN relaxations of a search, in our DFT code, 55 runs (174 atoms): 8 to 61 s each on one H100.", "r²SCAN relaxation and single point, in our DFT code (174 atoms): 13 s on one H100.", "single points in HSE06, DD-PBE0, HISS, with the search for lower states, in our DFT code, 4 runs (174 atoms): 44 to 96 s each on one H100.", "HSE06 relaxation and single point, in our DFT code, 4 runs (174 atoms): 23 to 47 s each on one H100.", "r²SCAN force constants by finite differences, in our DFT code, 3 runs (174 atoms): 172 to 584 s each on 8 vCPUs (AMD EPYC, AMD EPYC 9755, Intel Xeon).", "the molecule O₂ in each method, in our DFT code (2 atoms): 291 s on 8 vCPUs (AMD EPYC).", "the molecule H₂ in each method, in our DFT code (2 atoms): 179 s on 8 vCPUs (AMD EPYC).", "single points in r²SCAN, HSE06, DD-PBE0, HISS, with the search for lower states, in our DFT code (174 atoms): 129 s on one H100.", "single points in HSE06, with the search for lower states, in our DFT code (174 atoms): 42 s on one H100."]}